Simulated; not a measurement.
{"formula": "Na6Cd7S10", "space_group": "Cm", "property": "Bader charges", "method": {"name": "r²SCAN, with Bader's analysis of the density", "program": "our DFT code", "known_error": "In our tests on over 100 crystals, our DFT code's and VASP's mean charges of an element differed by 0.01 e in the median, and by about 0.3 e at most, in perchlorates, where our DFT code's match a calculation with all the electrons."}, "notes": ["Sites are numbered by element in the order of the structure's list, and are given only where an element's atoms differ by 0.05 e or more.", "A Bader charge is not an oxidation state: in a salt it's usually smaller, and in an alloy it also counts how the atoms share the space.", "Our own script averages the atoms' charges, and gives any maximum of the density on a bond between two like atoms of a non-metal or metalloid to those atoms.", "The remaining notes are on the crystal's structure and ground state.", "The gap in r²SCAN is typically 20 to 30% too narrow, by our tests."], "values": {"mean_charges_e": {"Na": 0.86, "Cd": 0.89, "S": -1.14}, "charges_of_unlike_sites_e": {"Cd1": 0.86, "Cd2": 0.91, "Cd3": 0.86, "Cd4": 0.88, "Cd5": 0.88, "Cd6": 0.91, "Cd7": 0.91, "S1": -1.14, "S2": -1.12, "S3": -1.12, "S4": -1.12, "S5": -1.23, "S6": -1.21, "S7": -1.12, "S8": -1.12, "S9": -1.13, "S10": -1.08}, "mean_basin_volumes_Å3": {"Na": 9.8, "Cd": 20.6, "S": 33.9}}, "structure": {"cell": {"a": 26.486, "b": 4.162, "c": 10.384, "beta": 108.07}, "sites": [["Na", "2a", 0, 0, 0], ["Na", "2a", 0.0134, 0, 0.3656], ["Na", "2a", 0.1102, 0, 0.9394], ["Na", "2a", 0.2951, 0, 0.5572], ["Na", "2a", 0.7026, 0, 0.7659], ["Na", "2a", 0.8827, 0, 0.4307], ["Cd", "2a", 0.1566, 0, 0.4786], ["Cd", "2a", 0.2519, 0, 0.0817], ["Cd", "2a", 0.3951, 0, 0.2142], ["Cd", "2a", 0.4396, 0, 0.7005], ["Cd", "2a", 0.5568, 0, 0.6576], ["Cd", "2a", 0.6526, 0, 0.2285], ["Cd", "2a", 0.8435, 0, 0.8941], ["S", "2a", 0.0944, 0, 0.231], ["S", "2a", 0.1139, 0, 0.6625], ["S", "2a", 0.2842, 0, 0.8669], ["S", "2a", 0.3195, 0, 0.3063], ["S", "2a", 0.4669, 0, 0.4725], ["S", "2a", 0.5307, 0, 0.8727], ["S", "2a", 0.6893, 0, 0.0324], ["S", "2a", 0.7136, 0, 0.4851], ["S", "2a", 0.8815, 0, 0.6944], ["S", "2a", 0.9214, 0, 0.1142]], "relaxed_in": "r²SCAN", "starting_structure": "a calculated one from the Alexandria database"}, "ground_state": {"method": "r²SCAN", "program": "our DFT code", "energy_above_hull_meV_per_atom": 14, "magnetic_order": "none"}, "run_times": {"this_property": ["Our DFT code, r²SCAN single point with Bader charges (23 atoms, 80 k-points): 30 s on 16 vCPUs (Intel Xeon)."]}}